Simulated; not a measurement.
{"formula": "BaZnIrO5", "space_group": "C2/c", "property": "band gap", "method": {"name": "HSE06, without phonons or spin–orbit coupling", "program": "dft", "known_error": "In our one test on a magnet of a 4d or 5d metal HSE06's gap was about 2 eV wider than the measured one, and in 44 magnetic insulators of 3d metals it missed by 0.7 eV on average."}, "notes": ["Whether the gap is direct is judged in the zone of the magnetic cell, which is twice as large as the crystal's primitive cell and folds its bands.", "HSE06 with spin–orbit coupling isn't set up here for magnets.", "Spin–orbit coupling, which is left out, may change this gap.", "The remaining notes are on the crystal's structure and ground state.", "The magnetic orders were compared without spin–orbit coupling, which is strong on Ir, and can change which is lowest.", "r²SCAN can choose the wrong magnetic order, or give one to a crystal that really has none."], "caution": "Some of these results are doubtful; see the notes after them.", "structure": {"cell": {"a": 6.811, "b": 9.579, "c": 7.312, "beta": 111.02}, "sites": [["Ba", "4e", 0, 0.3386, 0.25], ["Zn", "4e", 0, 0.691, 0.25], ["Ir", "4a", 0, 0, 0], ["O", "4e", 0, 0.0591, 0.25], ["O", "8f", 0.0928, 0.1858, 0.5896], ["O", "8f", 0.2111, 0.4361, 0.9287]], "relaxed_in": "r²SCAN", "starting_structure": "a calculated one from the Alexandria database"}, "values": {"band_gap_eV": 1.56, "gap_type": "indirect", "least_direct_gap_eV": 1.67, "band_gap_with_spin_orbit_eV": null}, "ground_state": {"method": "r²SCAN", "program": "dft", "energy_above_hull_meV_per_atom": 61, "band_gap_eV": 0.5, "band_gap_with_spin_orbit_eV": 0.3, "magnetic_order": "antiferromagnetic"}, "notes_on_the_results": {"notes": ["HSE06 can hold up moments and open a false gap in a compound of a 4d or 5d metal that is really a metal, as many ruthenates and molybdates are.", "The remaining notes are on the crystal's structure and ground state.", "The ground state's band edges weren't searched for again with spin–orbit coupling, so its gap with that may be too wide."]}, "run_times": {"this_property": ["HSE06 single point with band energies (32 atoms, 20 k-points, bands at 9 k-points, spin-polarised): 99 s on 16 vCPUs (AMD EPYC)."]}}